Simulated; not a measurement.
{"formula": "Pt6Zn3Ga", "space_group": "P2_1/m", "property": "electric field gradients and quadrupole couplings", "method": {"name": "r²SCAN", "program": "dft", "known_error": "These runs use's own PAW data, which differ from the ground state's."}, "notes": ["The gradients are for atoms at rest. Vzz is the tensor's principal value of largest size. A coupling is the size of eQVzz/h, for the isotope's tabulated quadrupole moment Q (Stone, IAEA, INDC(NDS)-0833, 2021). A site's number counts its element's sites in the structure's order.", "Spin–orbit coupling is left out, which can move the gradients at and beside Pt. In our tests it moved some heavy elements' by next to nothing, and Bi's in Bi₂Se₃ by over half."], "caution": "Some of these results are doubtful; see the notes after them.", "structure": {"cell": {"a": 8.386, "b": 3.972, "c": 8.793, "beta": 94.95}, "sites": [["Pt", "2e", 0.0373, 0.25, 0.3988], ["Pt", "2e", 0.2393, 0.25, 0.9979], ["Pt", "2e", 0.3415, 0.25, 0.3038], ["Pt", "2e", 0.4406, 0.25, 0.6035], ["Pt", "2e", 0.6381, 0.25, 0.1824], ["Pt", "2e", 0.8704, 0.25, 0.805], ["Zn", "2e", 0.1564, 0.25, 0.6981], ["Zn", "2e", 0.7478, 0.25, 0.5058], ["Zn", "2e", 0.945, 0.25, 0.1038], ["Ga", "2e", 0.57, 0.25, 0.8849]], "relaxed_in": "r²SCAN", "starting_structure": "a calculated one from the Alexandria database"}, "values": {"sites": {"Pt1": {"Vzz_1e21_V_per_m2": 17.7, "asymmetry": 0.43, "Vzz_axis": "at 45° to its shortest bond (to Zn)"}, "Pt2": {"Vzz_1e21_V_per_m2": 17.3, "asymmetry": 0.39, "Vzz_axis": "at 50° to its shortest bond (to Zn)"}, "Pt3": {"Vzz_1e21_V_per_m2": -6.88, "asymmetry": 0.6, "Vzz_axis": "at 49° to its shortest bond (to Pt)"}, "Pt4": {"Vzz_1e21_V_per_m2": 7.93, "asymmetry": 0.65, "Vzz_axis": "at 30° to its shortest bond (to Zn)"}, "Pt5": {"Vzz_1e21_V_per_m2": 20.1, "asymmetry": 0.54, "Vzz_axis": "at 41° to its shortest bond (to Ga)"}, "Pt6": {"Vzz_1e21_V_per_m2": -13.8, "asymmetry": 0.63, "Vzz_axis": "along b"}, "Zn1": {"Vzz_1e21_V_per_m2": -2.45, "asymmetry": 0.97, "isotope": "67Zn", "quadrupole_coupling_size_MHz": 7.22, "highest_NQR_line_MHz": 1.92}, "Zn2": {"Vzz_1e21_V_per_m2": 1.79, "asymmetry": 0.22, "isotope": "67Zn", "quadrupole_coupling_size_MHz": 5.29, "highest_NQR_line_MHz": 1.57}, "Zn3": {"Vzz_1e21_V_per_m2": 2.57, "asymmetry": 0.83, "isotope": "67Zn", "quadrupole_coupling_size_MHz": 7.58, "highest_NQR_line_MHz": 2.06}, "Ga": {"Vzz_1e21_V_per_m2": -4.31, "asymmetry": 0.76, "isotope": "69Ga", "quadrupole_coupling_size_MHz": 17.8, "highest_NQR_line_MHz": 9.72}}}, "ground_state": {"method": "r²SCAN", "program": "dft", "energy_above_hull_meV_per_atom": 45, "magnetic_order": "none"}, "notes_on_the_results": {"notes": ["By Löwdin's projections in the DFT code, Pt1's d orbitals hold 9.25 electrons, and dxy + dx²−y² − (dxz + dyz)/2 − dz² is −0.08, with z along the axis of Vzz; Pt2's d orbitals hold 9.17 electrons, and dxy + dx²−y² − (dxz + dyz)/2 − dz² is −0.06, with z along the axis of Vzz; Pt5's d orbitals hold 9.14 electrons, and dxy + dx²−y² − (dxz + dyz)/2 − dz² is −0.06, with z along the axis of Vzz. These counts move charge from anions to cations, so they compare only between sites with like neighbours, and to about 0.03 electron. A positive imbalance makes Vzz more positive, but uneven p orbitals, which aren't counted, often outweigh it.", "The gradient at Pt1, Pt2, Pt3, Pt4, Pt5 and Pt6 is what is left of large parts that cancel.", "At Zn1, Zn2, Zn3 and Ga, a coarser mesh of k-points may change the gradient by up to a quarter, or by 0.04 × 10²¹ V/m² where it is small.", "We haven't compared a gradient at Pt1, Pt2, Pt3, Pt4, Pt5 and Pt6 with measurement, so the known error doesn't cover it.", "Where the asymmetry is near 1, Vzz's sign and axis say little."]}, "run_times": {"this_property": ["r²SCAN single point with electric field gradients (20 atoms, 660 k-points): 1.7 min on 16 vCPUs (Intel Xeon).", "r²SCAN single point with electric field gradients on a coarser k-mesh as a check (20 atoms, 330 k-points): 3.3 min on 4 vCPUs (Intel Xeon).", "r²SCAN single point (20 atoms, 330 k-points): 28 s on 16 vCPUs (AMD EPYC).", "Together these used 48 vCPU-minutes."]}}